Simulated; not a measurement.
{"formula": "CuAlCr4Se8", "space_group": "F-43m", "property": "lattice thermal conductivity", "of": {"temperature_K": 600}, "method": {"name": "the phonons' Boltzmann equation with three-phonon, four-phonon and isotope scattering but none by spins, and wave-like tunnelling between branches, on forces from r²SCAN", "program": "The DFT code, phono3py 4.13 and FourPhonon 1.3, with our own scripts for the force constants", "known_error": "In our test of r²SCAN near 300 K on 44 crystals that are bonded in three dimensions, it lay typically 13% above single crystals' measured values and 50% above polycrystals', and one in ten was off by a factor of 2. None of those was a metal or a magnet, or held hydrogen."}, "notes": ["The crystal is taken as perfectly ordered, and any mixing of its elements on one kind of site, as in a solid solution, would usually lower the conductivity, and greatly if their masses differ widely.", "The conductivity is a mean over directions, for the perfect lattice as it is at 0 K, whether or not that survives to this temperature.", "The force constants were fitted to the forces in 56 randomly displaced supercells, with Born charges found by perturbation theory with PBEsol+U, on the crystal as relaxed in that, with a U of 2.8 eV on Cr.", "The forces are those of the ferromagnetic state that was calculated, at 0 K. Heat that the spins carry is left out, and so is their scattering of phonons. That scattering would lower the lattice's part, above all where the spins are disordered. In our test at 300 K, MnF₂, MnO and MnTe, and NiO and Fe₂O₃ with a U, came out at 0.7 to 1.4 times their measured conductivities, but Cr₂O₃ at 3.4 times.", "The strongest bonds set the cubic forces' share, which says little of a loosely held atom.", "The carriers' medians are weighted by the heat that each mode carries, and that of the free path needn't be the product of the other two. These medians follow whichever modes still carry the heat, so more scattering can raise them.", "Branches are counted from the lowest at each wavevector.", "The phonons' mesh has 729 wavevectors, and a listed mode's share of the heat is that of all its equivalent wavevectors together. The modes nearest Γ also stand for the longer waves that the mesh misses, so their shares, and those of the lowest frequencies, depend on the mesh.", "Tunnelling between branches is in the conductivity, and is left out of the shares of the heat and of the medians.", "An element's sites are numbered in the order in which the structure lists them.", "The heat capacity and the diffusivity too are the vibrations' alone.", "Wavevectors q are in the reciprocal axes of the conventional cell.", "The remaining notes are on the crystal's structure and ground state.", "r²SCAN can choose the wrong magnetic order, or give one to a crystal that really has none."], "caution": "The crystal's structure or ground state is in some doubt; see the notes after the results.", "values": {"conductivity_W_per_m_K": 4.6, "isotopically_pure_conductivity_W_per_m_K": 4.7, "conductivity_in_100_nm_grains_W_per_m_K": 2.7, "frequency_below_which_heat_is_carried_in_100_nm_grains_cm-1": {"50%": 56, "90%": 118}, "percent_of_heat_by_the_lowest_three_branches_in_100_nm_grains": 82, "lattice_thermal_diffusivity_mm2_per_s": 2.3, "isochoric_heat_capacity_MJ_per_m3_K": 1.97, "heat_carriers": {"median_free_path_nm": 61, "median_speed_km_per_s": 2.5, "median_lifetime_ps": 17, "percent_of_heat_capacity_that_carries_half_the_heat": 0.7}, "frequency_below_which_heat_is_carried_cm-1": {"50%": 44, "90%": 88}, "percent_of_heat_by_frequency_cm-1": {"0 to 20": 8, "20 to 40": 36, "40 to 60": 28, "60 to 80": 16, "80 to 100": 5, "100 to 120": 2, "120 to 140": 2, "over 140": 3}, "percent_of_heat_by_branch": {"1": 30, "2": 37, "3": 22, "4": 1, "5": 1, "6": 1, "7 to 42": 7}, "modes_that_carry_the_most_heat": [{"branch": 3, "at": "q = (1/9, 1/9, 1/9)", "equivalent_wavevectors": 8, "frequency_cm-1": 31, "speed_km_per_s": 5.0, "lifetime_ps": 41, "percent_of_heat": 6.7}, {"branch": 2, "at": "q = (1/3, 1/9, 1/9)", "equivalent_wavevectors": 24, "frequency_cm-1": 32, "speed_km_per_s": 2.5, "lifetime_ps": 54, "percent_of_heat": 4.8}, {"branch": 2, "at": "q = (2/9, 0, 0)", "equivalent_wavevectors": 6, "frequency_cm-1": 20, "speed_km_per_s": 2.8, "lifetime_ps": 130, "percent_of_heat": 4.7}, {"branch": 1, "at": "q = (2/9, 0, 0)", "equivalent_wavevectors": 6, "frequency_cm-1": 20, "speed_km_per_s": 2.8, "lifetime_ps": 130, "percent_of_heat": 4.7}, {"branch": 2, "at": "q = (1/9, 1/9, 1/9)", "equivalent_wavevectors": 8, "frequency_cm-1": 16, "speed_km_per_s": 2.5, "lifetime_ps": 92, "percent_of_heat": 3.8}, {"branch": 1, "at": "q = (1/9, 1/9, 1/9)", "equivalent_wavevectors": 8, "frequency_cm-1": 16, "speed_km_per_s": 2.5, "lifetime_ps": 92, "percent_of_heat": 3.8}, {"branch": 3, "at": "q = (1/3, 1/9, 1/9)", "equivalent_wavevectors": 24, "frequency_cm-1": 56, "speed_km_per_s": 4.5, "lifetime_ps": 13, "percent_of_heat": 3.6}, {"branch": 1, "at": "q = (1/3, 1/9, 1/9)", "equivalent_wavevectors": 24, "frequency_cm-1": 31, "speed_km_per_s": 2.7, "lifetime_ps": 35, "percent_of_heat": 3.5}], "heat_capacity_weighted_anharmonic_linewidth_percent_of_frequency": 2.0, "cubic_forces_at_classical_thermal_displacements_percent_of_harmonic": 24, "four_phonon_percent_of_heat_carrying_phonons_scattering": 10, "tunnelling_percent_of_conductivity": 5}, "structure": {"cell": {"a": 10.488}, "sites": [["Cu", "4a", 0, 0, 0], ["Al", "4c", 0.25, 0.25, 0.25], ["Cr", "16e", 0.6287, 0.6287, 0.6287], ["Se", "16e", 0.3827, 0.3827, 0.3827], ["Se", "16e", 0.8671, 0.8671, 0.8671]], "relaxed_in": "r²SCAN", "starting_structure": "a calculated one from the Materials Project"}, "ground_state": {"method": "r²SCAN", "program": "dft", "energy_above_hull_meV_per_atom": 0, "magnetic_order": "ferromagnetic"}, "notes_on_the_results": {"notes": ["The conductivity would be 12% higher without four-phonon scattering, and 1% lower in the relaxation-time approximation.", "Our own correction for the longest sound waves, which phono3py's mesh samples poorly, gives 13% of the conductivity.", "The grains' walls are taken to scatter every phonon. The conductivity in grains includes 0.23 W/(m K) of tunnelling, which was calculated again with the walls' scattering added to the modes' widths.", "Tunnelling isn't calculated again for the mean values without four-phonon scattering and with one isotope of each element, but is held at 0.23 W/(m K).", "By the fitted force constants, the lowest optical mode at Γ is 98 cm⁻¹, with 72% of its kinetic energy on Se (41% on Se2 and 31% on Se1) and 28% on Cr; and the lowest mode of the waves that double the cell, at L, is 56 cm⁻¹, moving the atoms mostly across the wavevector, with 69% of its kinetic energy on Se (39% on Se2 and 30% on Se1) and 24% on Cr. A mode can be low because its atoms are heavy, so these shares needn't show which atom is held most loosely.", "A separate calculation of its harmonic spectrum, by frozen waves, found no imaginary mode at its own wavevectors.", "The remaining notes are on the crystal's structure and ground state.", "The gap depends on the magnetic order: on the k-points of the final runs in r²SCAN, an order with opposed spins at +2.2 meV per Cr has a gap about 0.4 eV wider than the given order's.", "Without a U, the gap in r²SCAN of a compound with moments on an open d shell can be several times too narrow."]}, "run_times": {"this_property": ["Drawing of randomly displaced supercells: 1 s on 4 vCPUs (AMD EPYC).", "r²SCAN single point, 60 runs (spin-polarised): from 23 s (42 atoms, 9 k-points) to 1.7 min (70 atoms, 12 k-points) on 16 vCPUs (AMD EPYC), summing to 51 min.", "PBEsol+U single point, 14 runs (14 atoms, spin-polarised): from 6 s (16 k-points, light settings) to 27 s (3×3×3 k-mesh) on 4 vCPUs, summing to 3.5 min.", "PBEsol+U search for the lowest filling of the orbitals, 2 runs (14 atoms, 2×2×2 k-mesh, spin-polarised, light settings): 8 to 9 s each on 4 vCPUs.", "PBEsol+U relaxation (14 atoms, 4×4×4 k-mesh, spin-polarised, 5 steps): 29 s on 4 vCPUs (Intel Xeon).", "PBEsol+U single point with band energies, 3 runs (14 atoms, 5×5×5 k-mesh, spin-polarised): from 26 s (bands at 7 k-points) to 46 s (bands at 33 k-points) on 4 vCPUs (Intel Xeon), summing to 1.8 min.", "PBEsol+U DFPT permittivity and Born charges with their ground state (14 atoms, 5×5×5 k-mesh, further k-points of its own for the field's response, spin-polarised): 87 s on 16 vCPUs (AMD EPYC).", "phono3py and FourPhonon, phonon Boltzmann transport with three-phonon scattering and randomly sampled four-phonon processes, after a fit of force constants to given forces (14 atoms, 729 three-phonon q-points): 87 s on 16 vCPUs (Intel Xeon).", "Together these used 15 vCPU-hours."]}}